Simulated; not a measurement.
{"formula": "CeO2", "space_group": "Fm-3m", "property": "point defect", "of": {"defect": "B on O's site"}, "method": {"name": "DD-RSH-CAM supercell at one k-point, with the atoms relaxed from where r²SCAN left them after a search in PBEsol, and corrected for its size", "program": "VASP 6.6.1, with our DFT code for the band gap and the permittivities, and pydefect 0.10.1 for the correction", "known_error": "This sort of defect wasn't checked systematically, but donors' levels deeper than 0.1 eV were 0.4 eV from measured ones on average, and anion vacancies' 0.2 eV; those tests had no relaxation in the hybrid. This method failed a later check on impurities of many sorts, though it would have passed without the cases in Ge. It missed 6 of 24 measured levels, and we allowed at most a fifth. With each missed one put at a band edge, it was off by 19% of the gap on average, and a guess of mid-gap by 28%. That leaves out 82 more, which it hadn't settled or hadn't been run for. Of the 17 in hosts other than Ge it missed 3, and was off by 14%, against that guess's 25%."}, "notes": ["The remaining notes are on the crystal's structure and ground state.", "The gap in r²SCAN is typically 20 to 30% too narrow, by our tests."], "caution": "Some of these results are doubtful; see the notes after them.", "structure": {"cell": {"a": 5.438}, "sites": [["Ce", "4a", 0, 0, 0], ["O", "8c", 0.25, 0.25, 0.25]], "relaxed_in": "r²SCAN", "starting_structure": "a measured one from the Crystallography Open Database"}, "values": {"stable_charges": null, "transition_levels": null}, "ground_state": {"method": "r²SCAN", "program": "our DFT code", "energy_above_hull_meV_per_atom": 0, "magnetic_order": "none"}, "notes_on_the_results": {"notes": ["Charges from +3 to −3 were calculated, in a supercell of 60 atoms whose images lie 10.2 Å apart. There, at one mean-value k-point, away from Γ, VASP relaxed 24 defect structures with PBEsol, and then, with r²SCAN, the best at each charge that the defect held. A relaxation stops, often at its first step in the second functional, once it is predicted to gain under 4 meV more in the first or 8 meV in the second, and that gain is counted. One that runs out of steps may have up to 50 meV left. The size correction (after Kumagai and Oba) uses a static permittivity of 29.", "The defect's levels aren't settled, since at a charge of 0 a run didn't finish or didn't settle. The study goes on without counting those runs of the defect, so none of the numbers below is settled. That leaves no calculated state at a charge of 0, though one there may be stable. It may lie far lower, so any formation energy below may be far too high, and any charge beyond those that were calculated is a guess.", "VASP then relaxed the perfect cell and six of the defect's structures in DD-RSH-CAM, on the same lattice. The perfect cell's atoms hardly moved. The valence-band top is the perfect cell's highest level, moved by r²SCAN's step from its k-point to the true top, and the gap of 4.9 eV is DD-RSH-CAM's by our DFT code. DD-RSH-CAM's share of exact exchange falls from 100% at short range to 14% at long range, which is the inverse of the crystal's electronic permittivity, and is half way between at 0.3 Å. Where a band edge is made of f levels, DD-RSH-CAM's gap can be far too wide. In our tests of CeO₂ and ThO₂, whose f shells are empty, it is 5.0 and 7.3 eV, where HSE06 gives 3.6 and 6.1.", "As the Fermi level rises through the gap, the defect's charge goes from +3 to +2, then −3. (+3/+2) lies 3.19 eV above the valence-band top and 1.75 eV below the conduction-band bottom. (+2/−3) isn't settled: at a charge of +1, a further electron may well be held like the one before it, but this method can't show by how much. The charge of +2 may not be stable at all, since the state at a charge of −2 may lie lower. The charge of −3 may not be stable at all, since the state at a charge of 0 may lie lower.", "Counting from the valence-band top, the study from r²SCAN's energies, in HSE06's gap of 3.5 eV, has (+3/+2) not settled; (+2/+1) not settled; (+1/0) not settled.", "At a charge of −3, it has 4 Ce at 2.32 Å and 6 O at 2.84 to 2.88 Å, where O had 4 Ce at 2.35 Å and 6 O at 2.72 Å. At a charge of +2, with one unpaired electron and 97% of the atoms' spin on one Ce, it has 3 O at 1.36 to 2.74 Å and 2 Ce at 2.53 Å, where O had 4 Ce at 2.35 Å and 6 O at 2.72 Å (of which 2 Ce are now 2.56 to 3.44 Å away and 3 O are now 3.14 to 3.35 Å away), and lies 1.0 Å off the site, and 2 O atoms have moved 0.8 to 0.9 Å towards the defect's site. At a charge of +3, it has 3 O at 1.36 to 2.75 Å and 2 Ce at 2.53 Å, where O had 4 Ce at 2.35 Å and 6 O at 2.72 Å (of which 2 Ce are now 2.56 to 3.45 Å away and 3 O are now 3.14 to 3.37 Å away), and lies 1.0 Å off the site, and 2 O atoms have moved 0.8 to 0.9 Å towards the defect's site.", "The defect's own relaxation in DD-RSH-CAM gained 0.23 eV at +3, 1.00 eV at +2, 0.60 eV at +1, 0.32 eV at −1 and 0.78 eV at −3.", "At a charge of +2 the defect can capture a hole from the valence-band top, which frees 3.19 eV. Its luminescence isn't settled, since its levels aren't, so these numbers are only for information. The atoms then move, by 1.9 amu^½ Å in mass-weighted distance, and give 1.04 eV to phonons, so the emission peaks at 2.15 eV. Of that relaxation, 0.23 eV is the correction for the cell's size, mostly for the ions' polarisation beyond it. The motion and its forces are only those within the cell. By the forces that set off that motion, the phonons' mean energy is 62 meV, and so the Huang–Rhys factor is 17. That makes the band 0.60 eV wide at half its height in the cold, and 0.66 eV at 300 K. The two states' parabolas cross 1.1 eV up, which is the classical barrier to capture without light. Any error in DD-RSH-CAM's gap passes into these energies.", "At a charge of 0 at least one starting structure didn't settle, or rearranged the whole cell, and is left out. Much of the conduction-band bottom lies on Ce, whose 4f levels r²SCAN misplaces, so the defect's levels are less sure than usual. Not every starting structure settled in the search for a distortion that traps an electron at a charge of +3, so a lower state at a charge of +2 may have been missed.", "These further numbers aren't settled. By DD-RSH-CAM's own states, at +3, +2, +1, −1 and −3, (+2/−3) lies 0.23 eV below the conduction-band bottom, and (+2/+1) lies 0.79 eV inside the conduction band.", "No charge more positive than +3 was calculated, though it may reach one, so a level may be missing. Only the nearest neighbours are listed, so longer bonds may be left out.", "No functional gave this defect settled charges or levels, so there are none to compare."]}, "run_times": {"this_property": ["Our DFT code, r²SCAN DFPT permittivity and Born charges with their ground state (3 atoms, 7×7×7 k-mesh, 8×8×8 k-mesh for the field's response in a reduced basis, 12×12×12 k-mesh for the sum of the electric susceptibility): 22 s on 4 vCPUs (AMD EPYC).", "Our DFT code, RPA@r²SCAN dielectric matrix at one q-point with its ground state (3 atoms, 2×2×2 k-mesh, 361 empty bands, 150 eV screening cutoff): 4 s on 4 vCPUs (Intel Xeon).", "Our DFT code, DD-RSH-CAM single point (3 atoms, 6×6×6 k-mesh): 6 s on 16 vCPUs (AMD EPYC).", "Our DFT code, DD-RSH-CAM's screened stand-in single point with band energies (3 atoms, 6×6×6 k-mesh, bands at 4 k-points): 14 s on 16 vCPUs (AMD EPYC).", "Our DFT code, r²SCAN single point (3 atoms, 6×6×6 k-mesh): 2 s on 4 vCPUs (AMD EPYC).", "Our DFT code, HSE06 single point with band energies (3 atoms, 6×6×6 k-mesh, bands at 4 k-points): 15 s on 16 vCPUs (AMD EPYC).", "Our DFT code, r²SCAN single point with band energies (3 atoms, 432 k-points, bands at 4 k-points): 3 s on 4 vCPUs (AMD EPYC).", "Our DFT code, r²SCAN DFPT Γ-point phonons, permittivity and Born charges with their ground state (3 atoms, 7×7×7 k-mesh, 8×8×8 k-mesh for the field's response in a reduced basis, 12×12×12 k-mesh for the sum of the electric susceptibility): 41 s on 4 vCPUs (AMD EPYC).", "pydefect, finite-size charge corrections, 41 runs: 1 to 4 s each on 4 vCPUs, summing to 95 s.", "Its runs, timed or not, include those on the perfect crystal, and the semilocal search for the defect's structures."]}}